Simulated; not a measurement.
{"series": "V on Al's site in different crystals, at a charge of +2, as a scatterer of heat", "what_changes": "the host, in order of its own conductivity", "about": "These values are gathered from the members' own records, and the series may have further members that aren't given here. A pair of members is compared in the methods that have both. The methods disagree on it if two put it in opposite orders, each by more than any stated margin, and it's otherwise too close to tell if one is within that margin. Signs are counted likewise. A percentage is null where the mean size is within the margin. Agreement between methods doesn't show that they're right.", "quantities": [{"quantity": "the thermal resistivity that 1e20 defects per cm³ add at 300 K, in m K/kW", "methods_and_checks": ["Each value is from VASP's force constants in that method, our T-matrix for one defect, and phono3py's Boltzmann equation, with our own sum over the three lowest branches. HSE06 and PBEsol take part of their force constants from r²SCAN, so the three aren't independent. Scattering by free carriers is left out, and for dopants that give them the measured added resistivity is typically four times r²SCAN's. For other impurities r²SCAN's is typically off by a factor of 1.6, either way. Both missed our pass mark of 1.5. Defects nearly always lower the conductivity, so the tally of signs says little here."], "members": [{"member": "Al2O3", "r²SCAN": 5.64, "HSE06": 5.8, "PBEsol": 6.05}, {"member": "AlN", "r²SCAN": 1.86, "HSE06": 1.87, "PBEsol": 2.08}], "agreement": {"all methods": {"on_each_member's_sign": {"agree": 2, "disagree": 0}, "on_each_pair's_order": {"agree": 1, "disagree": 0}}, "HSE06 against r²SCAN": {"on_each_member's_sign": {"agree": 2, "disagree": 0}, "on_each_pair's_order": {"agree": 1, "disagree": 0}, "mean_difference": 0.085, "mean_absolute_difference_as_percent_of_the_mean_size": 2.3, "mean_absolute_difference_in_changes_between_members_as_percent_of_their_mean_size": 4.0}, "PBEsol against r²SCAN": {"on_each_member's_sign": {"agree": 2, "disagree": 0}, "on_each_pair's_order": {"agree": 1, "disagree": 0}, "mean_difference": 0.315, "mean_absolute_difference_as_percent_of_the_mean_size": 8.4, "mean_absolute_difference_in_changes_between_members_as_percent_of_their_mean_size": 5.0}}}, {"quantity": "the fall in the conductivity, as a mean over directions, at 300 K with 1e20 defects per cm³, in per cent", "methods_and_checks": ["Each value is from VASP's force constants in that method, our T-matrix for one defect, and phono3py's Boltzmann equation, with our own sum over the three lowest branches. HSE06 and PBEsol take part of their force constants from r²SCAN, so the three aren't independent. Scattering by free carriers is left out, and for dopants that give them the measured added resistivity is typically four times r²SCAN's. For other impurities r²SCAN's is typically off by a factor of 1.6, either way. Both missed our pass mark of 1.5. Defects nearly always lower the conductivity, so the tally of signs says little here."], "members": [{"member": "Al2O3", "r²SCAN": 18.0, "HSE06": 17.5, "PBEsol": 17.9}, {"member": "AlN", "r²SCAN": 38.7, "HSE06": 38.4, "PBEsol": 39.0}], "agreement": {"margin": 1.0, "all methods": {"on_each_member's_sign": {"agree": 2, "disagree": 0}, "on_each_pair's_order": {"agree": 1, "disagree": 0}}, "HSE06 against r²SCAN": {"on_each_member's_sign": {"agree": 2, "disagree": 0}, "on_each_pair's_order": {"agree": 1, "disagree": 0}, "mean_difference": -0.4, "mean_absolute_difference_as_percent_of_the_mean_size": 1.4, "mean_absolute_difference_in_changes_between_members_as_percent_of_their_mean_size": 1.0}, "PBEsol against r²SCAN": {"on_each_member's_sign": {"agree": 2, "disagree": 0}, "on_each_pair's_order": {"agree": 1, "disagree": 0}, "mean_difference": 0.1, "mean_absolute_difference_as_percent_of_the_mean_size": 0.7, "mean_absolute_difference_in_changes_between_members_as_percent_of_their_mean_size": 1.9}}}, {"quantity": "the guest's mean stiffness against being moved alone, as a change in per cent from that of the atom that it replaces", "methods_and_checks": ["Each value is from VASP's force constants in that method, our T-matrix for one defect, and phono3py's Boltzmann equation, with our own sum over the three lowest branches. HSE06 and PBEsol take part of their force constants from r²SCAN, so the three aren't independent. Scattering by free carriers is left out, and for dopants that give them the measured added resistivity is typically four times r²SCAN's. For other impurities r²SCAN's is typically off by a factor of 1.6, either way. Both missed our pass mark of 1.5."], "members": [{"member": "Al2O3", "r²SCAN": 50.0, "HSE06": 60.0, "PBEsol": 50.0}, {"member": "AlN", "r²SCAN": 65.0, "HSE06": 71.0, "PBEsol": 67.0}], "agreement": {"margin": 2.0, "all methods": {"on_each_member's_sign": {"agree": 2, "disagree": 0}, "on_each_pair's_order": {"agree": 1, "disagree": 0}}, "HSE06 against r²SCAN": {"on_each_member's_sign": {"agree": 2, "disagree": 0}, "on_each_pair's_order": {"agree": 1, "disagree": 0}, "mean_difference": 8.0, "mean_absolute_difference_as_percent_of_the_mean_size": 13.9, "mean_absolute_difference_in_changes_between_members_as_percent_of_their_mean_size": 26.7}, "PBEsol against r²SCAN": {"on_each_member's_sign": {"agree": 2, "disagree": 0}, "on_each_pair's_order": {"agree": 1, "disagree": 0}, "mean_difference": 1.0, "mean_absolute_difference_as_percent_of_the_mean_size": 1.7, "mean_absolute_difference_in_changes_between_members_as_percent_of_their_mean_size": 13.3}}}]}